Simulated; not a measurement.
{"material": "amorphous Hf₉₄Nb₆ oxide", "nominal_atomic_percent": {"Hf": 31.02, "Nb": 1.98, "O": 67.0}, "how_its_cells_were_made": "The learned potential PET-MAD-S 1.6 cooled 6 melts of about 100 atoms (starting temperature 4200 to 4500 K) at 92 to 99 K/ps, with its pressure corrected to DFT's, to 45% of their starting temperature, and then to 300 K in a few ps. VASP, in r²SCAN+rVV10 without spin, then relaxed each glass's atoms and volume at 0 K. Springs kept the hot anions from pairing. So fast a quench leaves more disorder than a real glass has, and the composition may really crystallise or unmix.", "cell": "Number 3 of 6. One cell's values scatter about the glass's.", "atoms_in_the_cell": {"Hf": 31, "Nb": 2, "O": 67}, "structure": {"method": "A learned potential's quench, last relaxed in r²SCAN+rVV10 by our DFT code.", "cubic_cell_side_angstrom": 10.634, "positions_angstrom": {"Hf": [[0.09, 10.02, 9.36], [8.67, 2.72, 2.19], [2.92, 9.81, 0.2], [0.33, 10.28, 2.1], [4.87, 0.02, 3.48], [1.98, 10.56, 4.89], [0.97, 5.55, 6.51], [6.3, 7.89, 5.79], [3.63, 3.17, 9.6], [4.07, 3.29, 5.15], [6.98, 3.9, 5.52], [2.95, 8.71, 7.6], [8.15, 10.37, 0.72], [5.87, 8.95, 8.94], [6.77, 3.88, 10.11], [8.77, 7.02, 8.88], [8.94, 6.16, 4.45], [5.45, 1.1, 0.76], [10.09, 8.89, 6.04], [4.08, 5.67, 7.48], [0.66, 4.7, 10.09], [10.12, 2.84, 4.91], [8.26, 0.97, 7.72], [1.57, 2.01, 7.42], [8.07, 10.23, 4.07], [4.79, 0.75, 6.96], [6.26, 5.51, 2.71], [9.09, 4.0, 7.94], [9.2, 7.42, 1.37], [2.74, 2.48, 1.94], [1.21, 5.03, 2.91]], "Nb": [[3.97, 6.07, 0.07], [3.12, 7.64, 2.77]], "O": [[10.45, 5.66, 8.22], [7.64, 2.73, 8.6], [6.3, 10.06, 10.57], [1.79, 8.91, 9.23], [5.46, 2.31, 9.79], [9.74, 3.58, 9.86], [4.47, 7.3, 8.87], [3.79, 7.89, 0.61], [6.49, 0.15, 7.96], [2.69, 0.18, 6.99], [4.1, 10.0, 9.15], [6.76, 0.13, 2.5], [7.16, 7.85, 7.65], [8.68, 10.47, 6.08], [10.38, 6.97, 5.73], [8.28, 4.15, 3.9], [7.85, 7.96, 10.38], [7.82, 6.73, 2.6], [2.52, 6.08, 1.54], [7.43, 4.2, 1.42], [2.66, 5.22, 9.41], [1.18, 0.24, 0.21], [1.34, 3.87, 1.15], [9.89, 8.57, 8.05], [4.65, 6.92, 6.11], [4.32, 10.1, 1.66], [3.8, 1.12, 4.97], [10.3, 6.4, 2.76], [7.78, 5.29, 9.02], [4.86, 7.0, 2.99], [0.18, 4.78, 4.74], [2.3, 6.81, 7.28], [1.78, 8.85, 1.84], [5.3, 4.39, 6.49], [4.88, 9.24, 6.94], [1.09, 1.73, 5.38], [8.66, 1.58, 3.91], [3.38, 9.29, 4.03], [8.75, 0.09, 9.46], [9.61, 1.02, 1.47], [3.39, 1.43, 0.23], [1.86, 0.84, 2.86], [7.38, 1.83, 0.72], [0.24, 3.53, 6.92], [10.63, 0.82, 7.89], [8.9, 9.28, 2.46], [6.2, 9.69, 4.75], [5.91, 2.05, 5.82], [2.18, 6.61, 3.96], [3.7, 2.36, 7.61], [8.39, 8.21, 4.92], [1.45, 9.01, 6.15], [6.82, 6.11, 4.78], [5.53, 4.01, 3.94], [1.63, 2.95, 9.16], [5.71, 5.83, 0.69], [10.05, 6.34, 10.56], [10.49, 3.23, 2.91], [2.73, 4.42, 6.3], [8.45, 5.17, 6.37], [8.59, 2.62, 6.33], [10.02, 9.16, 0.45], [4.65, 1.86, 2.54], [2.71, 3.68, 3.6], [0.05, 9.99, 4.21], [5.02, 4.73, 9.17], [3.91, 3.95, 0.83]]}}, "density": {"method": "The volume that VASP's r²SCAN+rVV10 gave after the learned potential's quench.", "known_error": "It was 4% from the measured density (root mean square) in 45 oxide glasses and dense films.", "g_per_cm3": 9.38}, "thermal_conductivity": {"method": "Calculated by the harmonic theory of Allen and Feldman, in r²SCAN+rVV10 without spin, by our plane-wave PAW DFT code. That relaxed the cell's atoms again at its volume, to 0.003 eV/Å, and found its force constants by perturbation theory, at 500 eV and Γ. They were interpolated to 4×4×4 wavevectors, with the long-ranged forces of the Born charges. A mode's diffusivity sums its couplings to the others by the heat flux, and we gave that sum's delta function a Gaussian's standard deviation of 1.1 meV, which is four spacings of the lower half of the modes. The modes have Bose–Einstein statistics, and the structure is frozen at every temperature. Anharmonicity, the long free paths of sound waves, any electrons' heat and a film's interfaces are left out.", "known_error": "It usually reads low, and it failed its check on films. For about 55 bulk oxide glasses at room temperature, it gave a median 0.8 of the measured value, and 0.65 to 1.1 for eight in ten. About a quarter of those were measured as diffusivities, which we multiplied by our own heat capacities. For 19 oxide and nitride films the median was 0.8 too, but that range was 0.5 to 1.6, and it predicted the changes between one laboratory's films no better than assuming none. In–Zn and In–Ga–Zn oxides read 0.45 to 0.75, and no oxide of Hf or Zr could be checked. Other temperatures are nearly unchecked, and the cold values can be much lower still, as Si₃N₄'s was at 100 K.", "at_300_k_w_per_m_k": 0.888, "along_x_y_and_z_at_300_k_w_per_m_k": [0.924, 0.861, 0.879], "by_temperature_w_per_m_k": {"100 K": 0.423, "150 K": 0.591, "200 K": 0.722, "250 K": 0.818, "300 K": 0.888, "400 K": 0.976, "500 K": 1.03, "600 K": 1.05}}, "dielectric_response": {"method": "Perturbation theory in r²SCAN+rVV10 by our DFT code, on a shifted 2×2×2 mesh, with the ions' part from the harmonic modes at Γ. One soft mode can dominate that part in a cell.", "known_error": "These weren't themselves checked against measurements. In 356 oxide cells both constants were a median 2% above those of a method in VASP, whose static constant erred by about 25% against measured oxides. That one was 1.6 to 1.8 times too high for five of nine films with much La or Zr, and only 0.4 to 0.6 of the four highest measured constants, those of Nb₂O₅, SrTa₂O₆, LaLuO₃ and a bismuth borate.", "electronic_dielectric_constant": 4.56, "static_dielectric_constant": 20.2, "mean_born_charges_e": {"Hf": 5.08, "Nb": 5.62, "O": -2.52}}, "run_times": ["r²SCAN+rVV10 relaxation, perturbation theory with a field and Allen–Feldman sums in our DFT code (100 atoms): 824 s on 16 vCPUs (AMD EPYC)."]}